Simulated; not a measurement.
{"formula": "SrBe2(PO4)2", "space_group": "P2_1/c", "property": "band gap", "method": {"name": "HSE06, without phonons or spin–orbit coupling, but for the values that name the coupling", "program": "dft"}, "notes": ["Coordinates of k are in the reciprocal axes of the conventional cell."], "structure": {"cell": {"a": 8, "b": 8.994, "c": 8.414, "beta": 90.13}, "sites": [["Sr", "4e", 0.2443, 0.0877, 0.3906], ["Be", "4e", 0.071, 0.081, 0.7726], ["Be", "4e", 0.4264, 0.693, 0.4366], ["P", "4e", 0.0637, 0.6953, 0.4335], ["P", "4e", 0.4378, 0.0857, 0.7684], ["O", "4e", 0.0095, 0.5879, 0.2997], ["O", "4e", 0.0492, 0.6426, 0.8719], ["O", "4e", 0.0626, 0.1812, 0.9296], ["O", "4e", 0.2392, 0.6617, 0.4914], ["O", "4e", 0.2592, 0.0934, 0.6986], ["O", "4e", 0.4436, 0.1867, 0.9139], ["O", "4e", 0.4438, 0.6385, 0.8649], ["O", "4e", 0.494, 0.5731, 0.3054]], "relaxed_in": "r²SCAN", "starting_structure": "a calculated one from the Materials Project"}, "values": {"band_gap_eV": 7.73, "gap_type": "direct", "valence_top_at": "Γ", "conduction_bottom_at": "Γ", "least_direct_gap_eV": 7.73, "band_gap_with_spin_orbit_eV": 7.73}, "ground_state": {"method": "r²SCAN", "program": "dft", "energy_above_hull_meV_per_atom": 0, "band_gap_eV": 6.54, "magnetic_order": "none"}, "notes_on_the_results": {"notes": ["The valence bands are as high at a point near k = (0.5, 0.33, 0), to within 0.01 eV.", "Spin–orbit coupling doesn't change the gap in r²SCAN on this structure, and so is taken not to change HSE06's."], "on_the_method": {"known_error": "In our tests on 19 crystals other than halides to which it gave over 6 eV, HSE06 missed the measured gap, mostly an edge of absorption, by 0.65 eV on average, and was usually too narrow."}}, "run_times": {"this_property": ["HSE06 single point with band energies (52 atoms, 12 k-points, bands at 8 k-points): 40 s on 16 vCPUs (AMD EPYC).", "r²SCAN+SOC single point with band energies (52 atoms, 3×3×3 k-mesh, with a search for the band edges over many further k-points): 48 s on 16 vCPUs (AMD EPYC).", "Together these used 23 vCPU-minutes.", "Of these, the runs added for a study of the band edges with spin–orbit coupling (methods run: r²SCAN+SOC) used 13 vCPU-minutes.", "A calculation may also rest on runs that weren't added for it."]}}